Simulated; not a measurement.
{"formula": "Y3Mg3Rh2Al", "space_group": "P-62m", "property": "Bader charges", "method": {"name": "r²SCAN, with Bader's analysis of the density", "program": "our DFT code", "known_error": "In our tests on over 100 crystals, our DFT code's and VASP's mean charges of an element differed by 0.01 e in the median, and by about 0.3 e at most, in perchlorates, where our DFT code's match a calculation with all the electrons."}, "notes": ["A Bader charge is not an oxidation state: in a salt it's usually smaller, and in an alloy it also counts how the atoms share the space.", "Our own script averages the atoms' charges, and gives any maximum of the density on a bond between two like atoms of a non-metal or metalloid to those atoms.", "Electrons between the atoms, as in an electride, count as an atom's unless the density has a maximum there."], "structure": {"cell": {"a": 7.322, "c": 4.177}, "sites": [["Y", "3f", 0.4248, 0, 0], ["Mg", "3g", 0.749, 0, 0.5], ["Rh", "2d", "1/3", "2/3", 0.5], ["Al", "1a", 0, 0, 0]], "relaxed_in": "r²SCAN", "starting_structure": "a calculated one from the Open Quantum Materials Database"}, "values": {"mean_charges_e": {"Y": 1.54, "Mg": 1.37, "Rh": -2.85, "Al": -3.02}, "mean_basin_volumes_Å3": {"Y": 17.3, "Mg": 7.7, "Rh": 37.9, "Al": 43.2}}, "ground_state": {"method": "r²SCAN", "program": "our DFT code", "energy_above_hull_meV_per_atom": 93, "magnetic_order": "none"}, "run_times": {"this_property": ["Our DFT code, r²SCAN single point with Bader charges (9 atoms, 588 k-points): 25 s on 4 vCPUs (AMD EPYC)."]}}